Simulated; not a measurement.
{"formula": "CsLiSO4", "space_group": "Pnma", "property": "band gap under pressure", "method": {"name": "r²SCAN, from cells of slightly less and more volume with the shape and atoms relaxed, at 0 K", "program": "dft", "known_error": "In our tests of r²SCAN on nine mostly stiff crystals without moments, the gap's dE/d ln V was on average 1.0 eV from the measured one and its dE/dP 7 meV per GPa, though a soft crystal's error per GPa can be many times that."}, "notes": ["The remaining notes are on the crystal's structure and ground state.", "The gap in r²SCAN is typically 20 to 30% too narrow, by our tests."], "caution": "Some of these results are doubtful; see the notes after them.", "structure": {"cell": {"a": 8.659, "b": 5.456, "c": 9.567}, "sites": [["Cs", "4c", 0.0034, 0.25, 0.2184], ["Li", "4c", 0.3204, 0.25, 0.9171], ["S", "4c", 0.2091, 0.25, 0.5798], ["O", "4c", 0.0391, 0.25, 0.5783], ["O", "4c", 0.2653, 0.25, 0.7255], ["O", "8d", 0.2316, 0.5291, 0.0071]], "relaxed_in": "r²SCAN", "starting_structure": "a measured one from the Crystallography Open Database"}, "values": {"gap_slope_with_pressure_meV_per_GPa": 173, "gap_slope_with_log_volume_eV": -5.02, "least_direct_gap_slope_with_log_volume_eV": -5.02, "hydrostatic_bulk_modulus_GPa": 29.1}, "ground_state": {"method": "r²SCAN", "program": "dft", "energy_above_hull_meV_per_atom": 0, "band_gap_eV": 6.11, "magnetic_order": "none"}, "notes_on_the_results": {"notes": ["With 2% less and more volume (steps of 0.02 in ln V), and the shape and atoms relaxed, the pressure changes by +0.61 and −0.56 GPa, which is a bulk modulus of 29.1 GPa. Each 1% of volume changes a by 0.62%, b by 0.22% and c by 0.16%.", "The r²SCAN gap changes by +98 meV when squeezed and by −103 meV when stretched, so dE/d ln V is −5.02 eV and dE/dP is 172.7 meV per GPa.", "The gap stays direct, so the least direct gap has nearly the same slope.", "Its elastic constants didn't settle whether the structure is mechanically stable, and these results are for it with its symmetry kept."]}, "run_times": {"this_property": ["r²SCAN relaxation in a fixed cell, 6 runs (28 atoms, 90 k-points): from 16 s (2 steps) to 31 s (7 steps) on 16 vCPUs (AMD EPYC), summing to 2.4 min.", "r²SCAN single point with band energies, 3 runs (28 atoms, 24 k-points, bands at 52 k-points): 14 to 18 s each on 16 vCPUs (AMD EPYC), summing to 47 s.", "Together these used 51 vCPU-minutes."]}}